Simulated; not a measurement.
{"subject": "A step of wet etching: the Si–Ge bond of Si(GeH₃)₃–GeH₃, attacked in water by water, with 3 further water molecules", "context": "The cluster is a free molecule that stands for one site of SiGe, with no lattice to hold it. The etchant is met in rinses and every aqueous bath. Clusters and etchants are crossed systematically, so this needn't be a workable etch, and one step's rate isn't a film's etch rate.", "cluster_smiles": "[GeH3][Si:1]([GeH3])([GeH3])[GeH3:2]", "etchant_smiles": "[OH2:3]", "numbered_atoms": "1 is the centre, 2 leaves it, and 3 or an atom like it attacks. Protons on N, O, S and halogens are free to move, so the names are of the starting forms.", "total_charge": 0, "method": {"search": "A learned potential (OrbMol-v2), with a correction for the solvent that we fitted to DFT, searched at random for the complexes, intermediates and saddles, with protons passing directly or by way of the other molecules. It kept only paths on which the named etchant breaks the named bond, though a water may bind the centre too, and which leave the cluster's other bonds whole. So an attack by another of the molecules, on another bond or on a capping group may be faster. Most of that search ran on a quicker network that we taught to copy the potential, which then refined the lowest. All structures are closed shells, so no path by way of radicals, or of the solid's own electrons and holes, was searched.", "structures_and_vibrations": "B3LYP-D4 in PySCF, in a C-PCM continuum of water with SMD's radii (but at least 2 Å for metals), then converged the lowest candidates, followed each saddle downhill to both its ends by relaxations in short steps, and gave the vibrations, by differences of its forces. Its basis is def2-SVP on H to F, and def2-TZVP on heavier atoms without the main groups' f functions, with diffuse functions on N, chalcogens and halogens. Every structure, vibration and energy here is from DFT or beyond. ", "energies": "Final energies are single points by PySCF, in the def2-TZVPD basis with density fitting, in SMD's continuum of water at 25 °C, with SMD18's radii for Br and I and at least 2 Å for each metal. Elements past Kr have def2's scalar-relativistic core potentials, and there is no other relativity, no spin–orbit coupling and no counterpoise correction. The second continuum is C-PCM, with 1.2 times the van der Waals radii (1.32 Å for H, and at least 2.4 Å for metals) and no surface tensions. The values in a vacuum are on the same structures. There most ions with two or more negative charges don't bind their last electrons, which only the basis holds in. CCSD(T) is a composite estimate of its basis limit in a vacuum, with ωB97M-V's solvation energy added: Hartree–Fock in quadruple zeta, MP2's correlation extrapolated from triple and quadruple zeta (both by PySCF), and Psi4's DLPNO-CCSD(T) less its local MP2 in triple zeta, with its normal cut-offs, but for a tight one on pairs and looser ones on triples. The bases are jun-cc-pV(n+d)Z for H, B to F and Al to Cl, cc-pwCVnZ for the d block, and aug-cc-pwCVnZ less its highest diffuse shell for the heavier p block, with core potentials from Cu on. The d block's outer cores and the heavier p block's d shells are correlated, and other cores are frozen. On 14 small reactions of ours, the local approximation was 0.014 eV (0.6% of their mean size) from canonical CCSD(T) on average, and at most 0.04 eV (3%), and bound every complex a little too weakly.", "charges_and_bond_orders": "Charges, Wiberg's bond orders (both in intrinsic atomic orbitals) and frontier levels are ωB97M-V's in SMD. Atoms are numbered by their lines in that point's own structure, and angles are in degrees.", "free_energies": "A free energy adds to each method's energy the zero-point and thermal terms of a rigid rotor and harmonic oscillator, with Grimme's free-rotor entropy for soft modes, at 1 mol/L. Each state is the lowest arrangement that was found for it, with no symmetry number or entropy of conformers, so values are for one bond. Changes of conformer and of hydrogen bonds, the moves of protons away from an intermediate's centre or within the reactants' and products' complexes, and a metal's uptake of water are all taken to be fast.", "barriers_and_rates": "The barrier is the largest rise in free energy along the path, from the separate reactants, their complex, or any intermediate that is reached before that rise's top. B3LYP-D4, with estimated thermal terms, judges which minima off the path are so reached. But where such a minimum seemed deep enough to raise the barrier, and its way in lay within about 30 kJ/mol of that top, ωB97M-V at 25 °C settles it for all methods. Every method's barrier is along the path that is lowest by ωB97M-V, which needn't be its own lowest. Rates are Eyring's, with no tunnelling or recrossing. The continuum is that of pure water at 25 °C at every temperature, which is a rough stand-in for a hot or concentrated bath, and its own entropy is counted in the energy. Bringing molecules together costs a gas's entropy here, so a barrier from the separate reactants probably grows too fast with temperature, by roughly 15 kJ/mol in 100 K, and these rates give no reliable activation energy."}, "known_errors": "These calculations missed their check against measurements, in every method. On 31 measured rates of molecules in water, ωB97M-V's barriers are 13 kJ/mol (17%) off on average, which is over a hundredfold in rate. It orders 49 of 53 clearly different pairs of molecules' rates rightly, but its differences are about as far off as the measured ones are large. Against 19 etch rates of Si, Ge and their compounds, each taken as one site's barrier, it's 27 kJ/mol (30%) off, and orders only 16 of 21 clear pairs rightly, so it doesn't predict selectivities. Its 22 activation energies are 30 kJ/mol (51%) too low on average. No molecule tested an oxidation, fluoride's attack on Si, or any bond of Si or Ge but Si–O, and nothing tested HfO₂, ZrO₂, a low-k film or any III–V compound but AlN. For bonds of Ge, ωB97M-V rightly makes SiGe slower than Si in TMAH, but with a barrier 40 kJ/mol (46%) too high. That of Ge in H₂O₂ is 57 (83%) too high, which wrongly makes it slower than Si there, though it really etches far faster. In our own tests, three new searches in place of the one, with an earlier and less thorough way of following them up, moved 102 barriers by 4 kJ/mol (6%) on average, 13 of them by over 10, and by at most 26. Converging and vibrating the structures again in a triple-zeta basis on every atom moved 21 smaller cases' barriers by 1.2 kJ/mol (1.4%) on average, and by at most 4. The forces leave out the grid's response. Adding it, on a finer grid, moved 34 structures' free energies by 0.3 kJ/mol on average (0.4% of a typical barrier), and by at most 3.", "separate_reactants": {"about": "The zero of every level is the cluster alone at 1 mol/L, and the etchant together with its waters at 13.8 mol/L, which is pure water's 55.3 shared among such clusters, each in the continuum.", "cluster": {"centre": "Si2", "centre's_charge": -0.01, "centre's_neighbours": [{"atoms": "Si2–Ge5", "group": "GeH₃, which leaves", "length_ang": 2.39, "bond_order": 0.99, "charge": 0.26}, {"atoms": "Si2–Ge1", "group": "GeH₃", "length_ang": 2.391, "bond_order": 0.99, "charge": 0.26, "angle_from_the_leaving_atom": 110}, {"atoms": "Si2–Ge3", "group": "GeH₃", "length_ang": 2.39, "bond_order": 0.99, "charge": 0.26, "angle_from_the_leaving_atom": 110}, {"atoms": "Si2–Ge4", "group": "GeH₃", "length_ang": 2.39, "bond_order": 0.99, "charge": 0.26, "angle_from_the_leaving_atom": 109}], "highest_filled_eV": -9.429, "lowest_empty_eV": 1.187}, "etchant_with_its_waters": {"molecules": "4 H₂O", "highest_filled_eV": -11.552}}, "mechanism": "direct: no adduct of the new group was found to lie on the path", "lowest_path_found": [{"point": "the reactants' complex", "molecules": "Ge₄SiH₁₂ + 4 H₂O", "free_energy_at_25_C_kJ_per_mol": {"ωB97M-V": 20.0, "PBE0-D3(BJ)": 19.0, "r²SCAN-D4": 20.2, "LC-ωPBE-D3(BJ)": 18.7, "ωB97M-V in C-PCM": 34.8}, "energy_without_thermal_terms_by_ωB97M-V_kJ_per_mol": -24.4, "centre": "Si2", "centre's_charge": -0.02, "centre's_neighbours": [{"atoms": "Si2–Ge5", "group": "GeH₃, which leaves", "length_ang": 2.393, "bond_order": 0.99, "charge": 0.25}, {"atoms": "Si2–Ge1", "group": "GeH₃", "length_ang": 2.391, "bond_order": 0.99, "charge": 0.26, "angle_from_the_leaving_atom": 109}, {"atoms": "Si2–Ge3", "group": "GeH₃", "length_ang": 2.39, "bond_order": 0.99, "charge": 0.26, "angle_from_the_leaving_atom": 109}, {"atoms": "Si2–Ge4", "group": "GeH₃", "length_ang": 2.393, "bond_order": 0.99, "charge": 0.25, "angle_from_the_leaving_atom": 112}]}, {"point": "held point 1", "what": "No lower saddle was found for this part, in which Si2–O7 forms, Si2–Ge5 breaks and H28 moves from O7 to O9. In its place this is the structure relaxed with Si2–Ge5 held apart, from which DFT falls to the bonded side when it's let go.", "force_left_on_that_bond_eV_per_ang": 0.1, "free_energy_at_25_C_kJ_per_mol": {"ωB97M-V": 136.5, "PBE0-D3(BJ)": 144.9, "r²SCAN-D4": 140.2, "LC-ωPBE-D3(BJ)": 155.2, "ωB97M-V in C-PCM": 164.9}, "energy_without_thermal_terms_by_ωB97M-V_kJ_per_mol": 97.2, "centre": "Si2", "centre's_charge": 0.58, "centre's_neighbours": [{"atoms": "Si2–Ge5", "group": "GeH₃, which leaves", "length_ang": 4.307, "bond_order": 0, "charge": -0.47}, {"atoms": "Si2–Ge1", "group": "GeH₃", "length_ang": 2.401, "bond_order": 0.96, "charge": 0.22, "angle_from_the_leaving_atom": 66}, {"atoms": "Si2–Ge3", "group": "GeH₃", "length_ang": 2.395, "bond_order": 0.97, "charge": 0.23, "angle_from_the_leaving_atom": 81}, {"atoms": "Si2–Ge4", "group": "GeH₃", "length_ang": 2.404, "bond_order": 0.95, "charge": 0.2, "angle_from_the_leaving_atom": 74}, {"atoms": "Si2–O7", "group": "OH", "length_ang": 1.709, "bond_order": 0.69, "charge": -0.84, "hydrogen_bonds_accepted": 1, "angle_from_the_leaving_atom": 174}]}, {"point": "intermediate 1", "what": "an intermediate with the bond broken and a new group on the centre", "molecules": "Ge₃SiH₁₀O + GeH₃⁻ + H₃O⁺ + 2 H₂O", "free_energy_at_25_C_kJ_per_mol": {"ωB97M-V": 112.9, "PBE0-D3(BJ)": 111.0, "r²SCAN-D4": 105.4, "LC-ωPBE-D3(BJ)": 128.4, "ωB97M-V in C-PCM": 130.8}, "energy_without_thermal_terms_by_ωB97M-V_kJ_per_mol": 73.9, "centre": "Si2", "centre's_charge": 0.58, "centre's_neighbours": [{"atoms": "Si2–Ge5", "group": "GeH₃, which leaves", "length_ang": 4.095, "bond_order": 0, "charge": -0.34}, {"atoms": "Si2–Ge1", "group": "GeH₃", "length_ang": 2.398, "bond_order": 0.96, "charge": 0.21, "angle_from_the_leaving_atom": 81}, {"atoms": "Si2–Ge3", "group": "GeH₃", "length_ang": 2.399, "bond_order": 0.95, "charge": 0.19, "angle_from_the_leaving_atom": 85}, {"atoms": "Si2–Ge4", "group": "GeH₃", "length_ang": 2.391, "bond_order": 0.97, "charge": 0.24, "angle_from_the_leaving_atom": 155}, {"atoms": "Si2–O6", "group": "OH", "length_ang": 1.69, "bond_order": 0.72, "charge": -0.86, "hydrogen_bonds_accepted": 1, "angle_from_the_leaving_atom": 49}]}, {"point": "saddle 1", "what": "Between the two ends of its descents, H22 moves from O6 to Ge5 and H23 moves from O8 to O6.", "unstable_mode_per_cm": "1320i", "that_mode_mostly_changes": ["O6–H22", "Ge5–H22"], "free_energy_at_25_C_kJ_per_mol": {"ωB97M-V": 116.4, "PBE0-D3(BJ)": 108.7, "r²SCAN-D4": 96.6, "LC-ωPBE-D3(BJ)": 125.3, "ωB97M-V in C-PCM": 130.0}, "energy_without_thermal_terms_by_ωB97M-V_kJ_per_mol": 90.8, "centre": "Si2", "centre's_charge": 0.62, "centre's_neighbours": [{"atoms": "Si2–Ge5", "group": "GeH₃, which leaves", "length_ang": 4.091, "bond_order": 0, "charge": -0.11}, {"atoms": "Si2–Ge1", "group": "GeH₃", "length_ang": 2.4, "bond_order": 0.95, "charge": 0.2, "angle_from_the_leaving_atom": 79}, {"atoms": "Si2–Ge3", "group": "GeH₃", "length_ang": 2.403, "bond_order": 0.93, "charge": 0.17, "angle_from_the_leaving_atom": 95}, {"atoms": "Si2–Ge4", "group": "GeH₃", "length_ang": 2.394, "bond_order": 0.96, "charge": 0.22, "angle_from_the_leaving_atom": 150}, {"atoms": "Si2–O6", "group": "OH", "length_ang": 1.661, "bond_order": 0.78, "charge": -0.91, "hydrogen_bonds_accepted": 1, "angle_from_the_leaving_atom": 43}], "other_changing_bonds": [{"atoms": "Ge5–H22", "length_ang": 1.858, "bond_order": 0.53}, {"atoms": "O6–H22", "length_ang": 1.239, "bond_order": 0.39}, {"atoms": "O6–H23", "length_ang": 1.398, "bond_order": 0.27}, {"atoms": "O8–H23", "length_ang": 1.077, "bond_order": 0.57}]}, {"point": "the products' complex", "molecules": "Ge₃SiH₁₀O + GeH₄ + 3 H₂O", "free_energy_at_25_C_kJ_per_mol": {"ωB97M-V": -13.0, "PBE0-D3(BJ)": 2.3, "r²SCAN-D4": -8.5, "LC-ωPBE-D3(BJ)": -7.1, "ωB97M-V in C-PCM": -8.6}, "energy_without_thermal_terms_by_ωB97M-V_kJ_per_mol": -48.7, "centre": "Si2", "centre's_charge": 0.63, "centre's_neighbours": [{"atoms": "Si2–Ge5", "group": "GeH₄, which leaves", "length_ang": 4.53, "bond_order": 0, "charge": 0.38}, {"atoms": "Si2–Ge1", "group": "GeH₃", "length_ang": 2.4, "bond_order": 0.94, "charge": 0.2}, {"atoms": "Si2–Ge3", "group": "GeH₃", "length_ang": 2.4, "bond_order": 0.95, "charge": 0.19}, {"atoms": "Si2–Ge4", "group": "GeH₃", "length_ang": 2.391, "bond_order": 0.97, "charge": 0.22}, {"atoms": "Si2–O7", "group": "OH", "length_ang": 1.669, "bond_order": 0.75, "charge": -0.88, "hydrogen_bonds_accepted": 1}]}], "barrier": {"at_25_C_kJ_per_mol": {"ωB97M-V": 136.5, "PBE0-D3(BJ)": 144.9, "r²SCAN-D4": 140.2, "LC-ωPBE-D3(BJ)": 155.2, "ωB97M-V in C-PCM": 164.9}, "range_over_the_methods_kJ_per_mol": 28.4, "that_range_as_percent_of_ωB97M-V's_barrier": 21, "by_ωB97M-V_it_runs": "from the separate reactants to held point 1", "its_parts_by_ωB97M-V_kJ_per_mol": {"energy_in_a_vacuum": 276.7, "the_continuum": -179.4, "zero_point_energy": -3.3, "thermal_enthalpy": 1.7, "minus_T_times_entropy": 40.8}, "the_same_rise_by_the_structures'_B3LYP-D4_kJ_per_mol": 147.2}, "rates": [{"celsius": 25, "barrier_by_ωB97M-V_kJ_per_mol": 136.5, "log10_of_the_rate_per_second_in_pure_water": {"ωB97M-V": -11.1, "PBE0-D3(BJ)": -12.6, "r²SCAN-D4": -11.8, "LC-ωPBE-D3(BJ)": -14.4, "ωB97M-V in C-PCM": -16.1}}, {"celsius": 80, "barrier_by_ωB97M-V_kJ_per_mol": 144.6, "log10_of_the_rate_per_second_in_pure_water": {"ωB97M-V": -8.5, "PBE0-D3(BJ)": -9.8, "r²SCAN-D4": -9.1, "LC-ωPBE-D3(BJ)": -11.3, "ωB97M-V in C-PCM": -12.7}}, {"celsius": 160, "barrier_by_ωB97M-V_kJ_per_mol": 156.3, "log10_of_the_rate_per_second_in_pure_water": {"ωB97M-V": -5.9, "PBE0-D3(BJ)": -6.9, "r²SCAN-D4": -6.3, "LC-ωPBE-D3(BJ)": -8.2, "ωB97M-V in C-PCM": -9.3}}], "another_path": {"mechanism": "associative: the centre takes a new group, and the bond breaks afterwards", "points": ["the reactants' complex", {"point": "saddle 2", "what": "Between the two ends of its descents, Si2–O8 forms, H25 moves from O8 to O7 and H28 moves from O7 to O6.", "unstable_mode_per_cm": "399i", "that_mode_mostly_changes": ["O7–H28", "O6–H28"], "free_energy_at_25_C_kJ_per_mol": {"ωB97M-V": 123.9, "PBE0-D3(BJ)": 117.7, "r²SCAN-D4": 109.1, "LC-ωPBE-D3(BJ)": 130.4, "ωB97M-V in C-PCM": 125.9}, "energy_without_thermal_terms_by_ωB97M-V_kJ_per_mol": 81.7, "note": "By ωB97M-V, with the thermal terms, it lies under a neighbouring minimum, and so is no barrier from that side.", "centre": "Si2", "centre's_charge": 0.38, "centre's_neighbours": [{"atoms": "Si2–Ge5", "group": "GeH₃, which leaves", "length_ang": 2.398, "bond_order": 0.95, "charge": 0.2}, {"atoms": "Si2–Ge1", "group": "GeH₃", "length_ang": 2.395, "bond_order": 0.95, "charge": 0.2, "angle_from_the_leaving_atom": 120}, {"atoms": "Si2–Ge3", "group": "GeH₃", "length_ang": 2.661, "bond_order": 0.62, "charge": -0.08, "angle_from_the_leaving_atom": 87}, {"atoms": "Si2–Ge4", "group": "GeH₃", "length_ang": 2.396, "bond_order": 0.95, "charge": 0.2, "angle_from_the_leaving_atom": 120}, {"atoms": "Si2–O8", "group": "OH", "length_ang": 1.881, "bond_order": 0.39, "charge": -0.85, "hydrogen_bonds_accepted": 2, "angle_from_the_leaving_atom": 94}], "other_changing_bonds": [{"atoms": "O6–H28", "length_ang": 1.158, "bond_order": 0.47}, {"atoms": "O7–H25", "length_ang": 1.024, "bond_order": 0.66}, {"atoms": "O7–H28", "length_ang": 1.268, "bond_order": 0.37}, {"atoms": "O8–H25", "length_ang": 1.564, "bond_order": 0.18}]}, {"point": "intermediate 2", "what": "an adduct", "molecules": "Ge₄SiH₁₃O⁻ + H₃O⁺ + 2 H₂O", "free_energy_at_25_C_kJ_per_mol": {"ωB97M-V": 124.1, "PBE0-D3(BJ)": 118.7, "r²SCAN-D4": 110.9, "LC-ωPBE-D3(BJ)": 131.6, "ωB97M-V in C-PCM": 128.0}, "energy_without_thermal_terms_by_ωB97M-V_kJ_per_mol": 80.1, "centre": "Si2", "centre's_charge": 0.4, "centre's_neighbours": [{"atoms": "Si2–Ge5", "group": "GeH₃, which leaves", "length_ang": 2.395, "bond_order": 0.95, "charge": 0.2}, {"atoms": "Si2–Ge1", "group": "GeH₃", "length_ang": 2.396, "bond_order": 0.95, "charge": 0.2, "angle_from_the_leaving_atom": 119}, {"atoms": "Si2–Ge3", "group": "GeH₃", "length_ang": 2.397, "bond_order": 0.95, "charge": 0.2, "angle_from_the_leaving_atom": 120}, {"atoms": "Si2–Ge4", "group": "GeH₃", "length_ang": 2.682, "bond_order": 0.6, "charge": -0.09, "angle_from_the_leaving_atom": 86}, {"atoms": "Si2–O9", "group": "OH", "length_ang": 1.865, "bond_order": 0.4, "charge": -0.86, "hydrogen_bonds_accepted": 2, "angle_from_the_leaving_atom": 92}]}, {"point": "saddle 3", "what": "Between the two ends of its descents, Si2–Ge5 breaks.", "unstable_mode_per_cm": "94i", "that_mode_mostly_changes": ["Si2–Ge5"], "free_energy_at_25_C_kJ_per_mol": {"ωB97M-V": 143.9, "PBE0-D3(BJ)": 138.1, "r²SCAN-D4": 129.3, "LC-ωPBE-D3(BJ)": 158.2, "ωB97M-V in C-PCM": 151.6}, "energy_without_thermal_terms_by_ωB97M-V_kJ_per_mol": 102.4, "centre": "Si2", "centre's_charge": 0.53, "centre's_neighbours": [{"atoms": "Si2–Ge5", "group": "GeH₃, which leaves", "length_ang": 2.767, "bond_order": 0.5, "charge": -0.15}, {"atoms": "Si2–Ge1", "group": "GeH₃", "length_ang": 2.497, "bond_order": 0.75, "charge": 0.05, "angle_from_the_leaving_atom": 174}, {"atoms": "Si2–Ge3", "group": "GeH₃", "length_ang": 2.4, "bond_order": 0.93, "charge": 0.19, "angle_from_the_leaving_atom": 87}, {"atoms": "Si2–Ge4", "group": "GeH₃", "length_ang": 2.398, "bond_order": 0.94, "charge": 0.19, "angle_from_the_leaving_atom": 88}, {"atoms": "Si2–O8", "group": "OH", "length_ang": 1.735, "bond_order": 0.61, "charge": -0.83, "hydrogen_bonds_accepted": 2, "angle_from_the_leaving_atom": 85}], "other_imaginary_modes_counted_as_real_per_cm": ["9i"]}, "intermediate 1", "saddle 1", "the products' complex"], "barrier_at_25_C_kJ_per_mol": {"ωB97M-V": 143.9, "PBE0-D3(BJ)": 138.1, "r²SCAN-D4": 129.3, "LC-ωPBE-D3(BJ)": 158.2, "ωB97M-V in C-PCM": 151.6}}, "net_reaction": {"about": "That bond's reaction with the neutral reagent, between separate molecules in the continuum with no explicit water, each at 1 mol/L but for water, which is pure. Against eight measured equilibria, ωB97M-V's net reactions are 28 kJ/mol (109%) too favourable for the four in which HF replaces a borate's OH, and 6 (47%) off on average for the rest.", "smiles": "O + [GeH3][Si]([GeH3])([GeH3])[GeH3] >> O[Si]([GeH3])([GeH3])[GeH3] + [GeH4]", "free_energy_at_25_C_kJ_per_mol": {"ωB97M-V": -40.4, "PBE0-D3(BJ)": -23.0, "r²SCAN-D4": -36.6, "LC-ωPBE-D3(BJ)": -29.8, "CCSD(T)": -34.1, "ωB97M-V in C-PCM": -44.6}, "energy_without_thermal_terms_by_ωB97M-V_kJ_per_mol": -18.7}, "other_saddles_or_held_points": {"about": "These are the structures' own B3LYP-D4 energies, with no thermal terms, above the reactants' complex. None is on the paths above.", "list": [{"between": ["the reactants' complex", "an intermediate with the bond broken and a new group on the centre"], "is_a_saddle": true, "energy_kJ_per_mol": 141.2, "changing_bonds_ang": ["Si–Ge 2.95"]}, {"between": ["the products' complex", "an intermediate with the bond broken and a new group on the centre"], "is_a_saddle": true, "energy_kJ_per_mol": 146.5, "changing_bonds_ang": ["Ge–H 2.57", "O–H 1.07", "O–H 1.41"]}]}, "starts_in_the_search": 9135, "doubts": ["Some of these results are doubtful; see the notes after them."], "series": ["Si–GeH₃, with H or GeH₃ on the centre, in which what changes is the number of GeH₃ groups on the centre", "Si–GeH₃, with OH or GeH₃ on the centre, in which what changes is the number of GeH₃ groups on the centre", "Si–GeH₃, with F or GeH₃ on the centre, in which what changes is the number of GeH₃ groups on the centre", "Si–GeH₃, with GeH₃ or OSiH₃ on the centre, in which what changes is the number of OSiH₃ groups on the centre", "Si(GeH₃)₃–GeH₃ with each etchant"], "structures_ang": {"the separate cluster": ["Ge 1.841 -1.456 0.457", "Si -0.002 -0.003 0.002", "Ge -2.052 -1.191 0.312", "Ge 0.139 0.776 -2.253", "Ge 0.071 1.870 1.486", "H 1.792 -1.970 1.913", "H 1.818 -2.680 -0.484", "H 3.182 -0.719 0.255", "H -2.167 -1.719 1.758", "H -2.137 -2.396 -0.649", "H -3.263 -0.273 0.038", "H 0.094 -0.407 -3.244", "H -1.035 1.722 -2.582", "H 1.457 1.546 -2.484", "H 1.375 2.672 1.290", "H -1.120 2.818 1.228", "H 0.008 1.409 2.958"], "the reactants' complex": ["Ge 2.978 -1.818 2.320", "Si 1.215 -0.500 1.385", "Ge -0.441 -0.074 3.055", "Ge 0.216 -1.724 -0.413", "Ge 2.133 1.583 0.647", "O 0.010 1.406 -2.497", "O -1.779 -0.333 -3.641", "O -3.630 0.357 -1.721", "O -1.745 1.901 -0.439", "H 4.062 -2.117 1.262", "H 3.650 -1.080 3.498", "H 2.437 -3.167 2.843", "H 0.161 0.689 4.256", "H -1.583 0.788 2.472", "H -1.059 -1.387 3.579", "H 0.135 -3.221 -0.040", "H -1.212 -1.231 -0.708", "H 1.054 -1.600 -1.703", "H 3.190 2.084 1.656", "H 1.048 2.670 0.514", "H 2.821 1.420 -0.726", "H 0.814 0.959 -2.189", "H -1.062 0.244 -3.273", "H -3.042 0.070 -2.464", "H -1.481 -1.239 -3.464", "H -2.483 1.361 -0.814", "H -4.343 0.862 -2.141", "H -1.551 1.503 0.424", "H -0.512 1.594 -1.678"], "held point 1": ["Ge -2.778 -1.320 0.838", "Si -0.549 -0.470 0.562", "Ge -0.433 1.167 -1.183", "Ge 1.101 -2.194 0.271", "Ge -1.934 -2.899 -2.714", "O 1.132 4.190 0.699", "O -0.136 0.421 1.960", "O 3.399 0.759 0.164", "O 1.900 2.014 1.826", "H -2.783 -2.845 1.063", "H -3.415 -0.650 2.080", "H -3.662 -0.999 -0.381", "H -1.017 2.508 -0.682", "H 1.022 1.422 -1.629", "H -1.244 0.714 -2.411", "H 2.216 -1.979 1.326", "H 1.762 -2.128 -1.120", "H 0.522 -3.609 0.473", "H -2.883 -1.783 -3.376", "H -1.672 -3.656 -4.111", "H -3.165 -3.850 -2.309", "H 0.860 4.871 1.336", "H 0.339 4.008 0.167", "H 1.587 2.887 1.389", "H -0.201 -0.026 2.820", "H 2.881 0.647 -0.651", "H 3.543 -0.146 0.490", "H 1.087 1.415 1.938", "H 2.521 1.530 1.166"], "intermediate 1": ["Ge 1.202 1.902 2.596", "Si -0.261 0.971 0.940", "Ge -0.593 -1.361 1.398", "Ge -2.337 2.158 0.956", "Ge 3.333 -0.222 -0.616", "O 0.400 1.170 -0.602", "O 0.741 -2.436 -2.082", "O -0.580 -0.279 -2.505", "O -3.042 -0.696 -1.870", "H 2.400 0.979 2.896", "H 1.748 3.270 2.133", "H 0.423 2.115 3.913", "H -1.144 -1.550 2.829", "H -1.592 -2.013 0.417", "H 0.740 -2.132 1.295", "H -3.306 1.660 -0.140", "H -2.113 3.667 0.728", "H -3.031 1.968 2.320", "H 3.197 -1.706 -1.224", "H 4.702 0.094 -1.371", "H 4.008 -0.712 0.742", "H 1.370 0.852 -0.660", "H -0.222 0.359 -1.792", "H -0.067 -1.161 -2.358", "H 1.623 -2.156 -1.754", "H 0.337 -2.903 -1.332", "H -1.563 -0.453 -2.272", "H -3.057 -1.448 -1.255", "H -3.319 0.064 -1.329"], "saddle 1": ["Ge 1.202 1.714 2.585", "Si -0.304 0.904 0.901", "Ge -0.857 -1.370 1.451", "Ge -2.292 2.238 0.933", "Ge 3.321 -0.029 -0.751", "O 0.403 0.990 -0.600", "O 0.827 -2.607 -1.907", "O -0.477 -0.410 -2.439", "O -3.025 -0.665 -1.926", "H 2.351 0.724 2.875", "H 1.834 3.062 2.171", "H 0.436 1.938 3.908", "H -1.264 -1.500 2.936", "H -2.024 -1.933 0.607", "H 0.358 -2.299 1.218", "H -3.290 1.804 -0.167", "H -1.976 3.733 0.699", "H -3.016 2.113 2.291", "H 3.401 -1.484 -1.378", "H 4.417 0.683 -1.632", "H 4.142 -0.280 0.569", "H 1.592 0.644 -0.646", "H -0.118 0.238 -1.657", "H -0.016 -1.298 -2.271", "H 1.733 -2.288 -1.729", "H 0.515 -2.934 -1.046", "H -1.469 -0.539 -2.271", "H -3.103 -1.321 -1.213", "H -3.299 0.171 -1.512"], "the products' complex": ["Ge 0.584 -3.580 1.313", "Si 0.369 -1.624 -0.061", "Ge 2.567 -0.726 -0.412", "Ge -0.651 -2.213 -2.142", "Ge 0.499 2.689 -1.439", "O 0.156 1.206 2.527", "O -0.642 -0.516 0.671", "O -1.835 2.903 1.720", "O -2.645 1.107 -0.212", "H 1.454 -4.647 0.613", "H 1.248 -3.246 2.668", "H -0.794 -4.213 1.612", "H 2.637 0.247 -1.607", "H 3.558 -1.880 -0.683", "H 3.055 0.029 0.845", "H -2.068 -2.787 -1.921", "H -0.770 -0.994 -3.080", "H 0.196 -3.289 -2.854", "H 1.665 3.192 -2.310", "H -0.568 3.794 -1.336", "H 1.021 2.347 -0.036", "H -0.525 1.892 2.306", "H -0.281 0.076 1.393", "H 0.999 1.590 2.240", "H -0.117 1.440 -2.087", "H -2.202 2.324 1.006", "H -2.552 2.994 2.366", "H -1.931 0.460 0.005", "H -2.427 1.429 -1.100"], "saddle 2": ["Ge -1.355 0.810 -1.197", "Si 0.848 0.425 -0.339", "Ge 1.708 2.060 -2.254", "Ge 1.785 1.975 1.230", "Ge 2.233 -1.259 -1.337", "O -3.221 -1.837 1.740", "O -1.787 -0.033 2.487", "O 0.189 -0.737 0.986", "O -1.367 -2.802 0.245", "H -2.512 0.045 -0.506", "H -1.412 0.437 -2.699", "H -1.705 2.315 -1.113", "H 1.054 3.489 -2.353", "H 1.561 1.567 -3.742", "H 3.235 2.436 -2.219", "H 3.306 2.160 1.008", "H 1.151 3.378 1.066", "H 1.597 1.573 2.718", "H 1.679 -1.664 -2.726", "H 3.676 -0.752 -1.577", "H 2.347 -2.567 -0.509", "H -3.959 -1.479 1.217", "H -2.579 -2.294 1.082", "H -1.551 -0.124 3.425", "H -0.947 -0.253 1.946", "H -0.725 -2.063 0.442", "H 0.889 -1.114 1.544", "H -2.592 -0.952 2.145", "H -1.545 -2.741 -0.707"], "intermediate 2": ["Ge -0.901 2.377 1.436", "Si 0.523 0.691 0.503", "Ge 2.224 -0.321 1.855", "Ge 2.289 2.662 0.065", "Ge 0.545 0.365 -1.869", "O -2.938 -0.747 -0.670", "O -2.331 -2.969 -1.624", "O -0.236 -3.097 -0.278", "O -0.699 -0.696 0.749", "H -1.211 3.476 0.390", "H -2.270 1.851 1.946", "H -0.229 3.095 2.633", "H 2.804 0.669 2.894", "H 3.417 -0.780 0.980", "H 1.750 -1.572 2.644", "H 3.724 2.245 -0.434", "H 2.667 3.564 1.300", "H 1.926 3.766 -0.998", "H 0.023 1.635 -2.585", "H 1.995 0.153 -2.369", "H -0.290 -0.823 -2.410", "H -2.675 -2.025 -1.277", "H -2.904 -0.039 -1.332", "H -1.422 -3.116 -1.092", "H -2.967 -3.651 -1.341", "H 0.558 -3.059 -0.834", "H -0.316 -2.189 0.147", "H -0.944 -0.830 1.680", "H -2.111 -0.634 -0.109"], "saddle 3": ["Ge -1.522 1.494 -0.400", "Si 0.788 0.544 -0.399", "Ge 1.241 1.062 -2.698", "Ge 1.727 2.108 1.158", "Ge 3.211 -0.790 -0.361", "O -3.335 -1.709 1.434", "O -1.212 -0.976 2.546", "O 0.113 -0.963 0.134", "O -2.216 -2.074 -0.772", "H -2.342 1.423 0.926", "H -2.498 0.899 -1.466", "H -1.495 3.016 -0.741", "H 0.378 2.227 -3.248", "H 0.926 -0.172 -3.580", "H 2.725 1.422 -2.947", "H 3.178 2.510 0.802", "H 0.902 3.414 1.296", "H 1.775 1.467 2.568", "H 3.492 -1.950 -1.396", "H 4.403 0.180 -0.700", "H 3.760 -1.460 0.960", "H -3.959 -0.962 1.392", "H -2.951 -1.867 0.459", "H -0.826 -1.657 3.120", "H -0.643 -0.953 1.736", "H -1.335 -1.678 -0.544", "H 0.788 -1.663 0.197", "H -2.495 -1.397 1.988", "H -2.579 -1.496 -1.464"]}, "notes_on_the_results": {"doubts": ["The highest point of the climb is held point 1, and no saddle, so the barrier is only a rough one."]}, "run_times": ["search by a learned potential (OrbMol-v2) plus a model of solvation (29 atoms): 851 s on 32 vCPUs (AMD EPYC).", "convergence of saddles, with the descents to their ends, by B3LYP-D4 in C-PCM water, in PySCF, 13 runs (29 atoms): 399 to 2,544 s each on 16 vCPUs (AMD EPYC, Intel Xeon).", "relaxation of the lowest candidates by B3LYP-D4 in C-PCM water, in PySCF, 4 runs (29 atoms): 490 to 873 s each on 16 vCPUs (AMD EPYC).", "vibrations by B3LYP-D4 in C-PCM water, in PySCF, 8 runs (29 atoms): 740 to 1,004 s each on 32 vCPUs (AMD EPYC, Intel Xeon).", "search by a learned potential (OrbMol-v2) plus a model of solvation, 3 runs (12 to 17 atoms): 23 to 287 s each on 16 vCPUs (AMD EPYC).", "relaxation of the lowest candidates by B3LYP-D4 in C-PCM water, in PySCF, 2 runs (15 to 17 atoms): 36 to 55 s each on 8 vCPUs (AMD EPYC, Intel Xeon).", "vibrations by B3LYP-D4 in C-PCM water, in PySCF, 2 runs (15 to 17 atoms): 199 to 313 s each on 16 vCPUs (Intel Xeon).", "relaxation of the lowest candidates by B3LYP-D4 in C-PCM water, in PySCF, 3 runs (3 to 12 atoms): 17 to 133 s each on 4 vCPUs (AMD EPYC).", "vibrations by B3LYP-D4 in C-PCM water, in PySCF, 3 runs (3 to 12 atoms): 7 to 235 s each on 4 vCPUs (AMD EPYC, Intel Xeon).", "search by a learned potential (OrbMol-v2) plus a model of solvation, 2 runs (3 to 5 atoms): 10 to 15 s each on 4 vCPUs (AMD EPYC).", "def2-TZVPD single points in PySCF, in four functionals in SMD water, and in ωB97M-V also in C-PCM and a vacuum, 8 runs (29 atoms): 550 to 868 s each on 8 vCPUs (AMD EPYC).", "def2-TZVPD single points in PySCF, in four functionals in SMD water, and in ωB97M-V also in C-PCM and a vacuum, 5 runs (3 to 17 atoms): 18 to 274 s each on 4 vCPUs (AMD EPYC)."]}